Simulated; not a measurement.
{"material": "amorphous Sc₀.₈Si₀.₂O₁.₆ on Ge", "family": "amorphous insulators on silicon, germanium and other cubic channels", "design": {"channel": "Ge", "host": "Sc", "guest": "Si", "share": 0.2, "nitrogen": 0}, "what": "one periodic stack of amorphous Sc₀.₈Si₀.₂O₁.₆ and Ge(001), with two interfaces", "formula": "Sc40Ge88O96Si10", "method": "A stack is periodic, with two abrupt interfaces on Ge(001), and has no native oxide, interlayer, hydrogen or fixed charge. The insulator has just enough extra anions to take the electrons of the faces' cut bonds. The insulator was melted and quenched between the faces by the learned potential PET-MAD, with every mass set to 25 u, under restraints that keep the channel whole, its back bonds free of anions, the anions apart and the film unpolarised. Then r²SCAN relaxed it for up to about eight steps at one k-point, with the channel's inner planes held, and lined up the two sides by the potentials at their atoms. The insulator's edges are medians over 6 cells of the glass alone, which PET-MAD quenched and r²SCAN relaxed. They are from PBE0 with 1/ε∞ of exact exchange, in one snapshot of PET-MAD's zero-point and 300 K vibrations. The channel's edges are HSE06's at r²SCAN's lattice, with the valence edge raised as spin–orbit coupling raises r²SCAN's. The code is our DFT code, but for the channel's lattice and spin–orbit shift and the glass's ε∞, which are VASP's.", "check_against_measurements": {"summary": "This method failed its check, against internal photoemission from one group on 12 channels and photoemission from seven groups on silicon. Between channels, a change in the insulator's conduction edge over the channel's valence edge was 0.68 eV off (root mean square), where 0.5 was allowed and predicting no change gives 0.70. A change of insulator was 0.69 eV off for electrons, against 0.64, and 0.87 for holes, against 0.92. Without silica, both were about twice as far off as predicting no change. Against internal photoemission, the conduction edges of insulators other than silica lay 0.5 eV too low on silicon, on average, and 0.5 eV too high on germanium. Barriers for holes were 0.7 eV too high on average, and Al₂O₃'s and HfO₂'s on silicon 0.9 to 2.3 eV too high. Nine of the alloy channels weren't compared, SiGe among them. The channel's gap, which the barrier for electrons subtracts, is unchecked, as are the density, the permittivity and the bonds.", "properties": {}}, "caveats": ["The potential feels no long-range field, and it sets where the ions near the interface end up, and so the interface's dipole. Melting eight pairs again in r²SCAN moved their mean barriers by up to 0.7 eV, and the standard errors leave that out.", "A stack has a gap if r²SCAN gives it over 0.3 eV at its one k-point. The others are averaged in, and the mean is unsound if they are the majority.", "By our own rule, a cell is partly crystallised if its cations' strongest Bragg peak is over half a perfect crystal's. Glassy ones have 0.15 to 0.4 of it, and some lie between.", "The hybrid's gaps of these glasses can miss those of real films by about 2 eV either way. Silica's is 9.9 eV against a measured 8.9 (Afanas'ev and Stesmans, 2000)."], "this_stack": {"electron_barrier_ev": 2.942, "hole_barrier_ev": 2.928, "r2scan_gap_at_one_k_point_ev": 0.877}, "mean_of_all_stacks": {"electron_barrier_ev": 3.012, "hole_barrier_ev": 2.857, "percent_with_a_gap": 80.0}, "partly_crystallised": false, "strongest_bragg_peak_of_the_cations": 0.194, "mean_atom_of_the_channel_faces": {"bonds_to_insulator_anions": 1.938, "bonds_to_insulator_cations": 0.0, "bonds_along_the_face": 0.125, "share_with_under_four_bonds": 0.0}, "largest_force_left_ev_angstrom": 0.114, "quench_ps": 13.8, "structure_from_learned_potential": {"lattice_angstrom": [[11.361, 0.0, 0.0], [0.0, 11.361, 0.0], [0.0, 0.0, 31.867]], "sites_fractional": [["Ge", 0.0216, 0.0079, 0.4415], ["Ge", 0.2269, 0.2177, 0.4487], ["Ge", 0.9787, 0.4752, 0.4476], ["Ge", 0.2645, 0.7673, 0.4386], ["Ge", 0.467, 0.9902, 0.4395], ["Ge", 0.7719, 0.2675, 0.4487], ["Ge", 0.5383, 0.5358, 0.4617], ["Ge", 0.7389, 0.7745, 0.4449], ["Ge", 0.1205, 0.3658, 0.4041], ["Ge", 0.3628, 0.131, 0.3975], ["Ge", 0.1269, 0.8765, 0.3951], ["Ge", 0.3869, 0.616, 0.4062], ["Ge", 0.6248, 0.3845, 0.4087], ["Ge", 0.8784, 0.1269, 0.402], ["Ge", 0.6153, 0.8839, 0.3974], ["Ge", 0.8739, 0.6322, 0.4061], ["Ge", 0.0002, 0.2491, 0.3563], ["Ge", 0.2508, 0.001, 0.3531], ["Ge", 0.9973, 0.7463, 0.3571], ["Ge", 0.2505, 0.4968, 0.3607], ["Ge", 0.5029, 0.2565, 0.3597], ["Ge", 0.7506, 0.0049, 0.357], ["Ge", 0.4973, 0.7452, 0.3567], ["Ge", 0.7495, 0.5044, 0.3598], ["Ge", 0.125, 0.125, 0.3119], ["Ge", 0.375, 0.375, 0.3119], ["Ge", 0.125, 0.625, 0.3119], ["Ge", 0.375, 0.875, 0.3119], ["Ge", 0.625, 0.125, 0.3119], ["Ge", 0.875, 0.375, 0.3119], ["Ge", 0.625, 0.625, 0.3119], ["Ge", 0.875, 0.875, 0.3119], ["Ge", 0.0, 0.0, 0.2674], ["Ge", 0.25, 0.25, 0.2674], ["Ge", 0.0, 0.5, 0.2674], ["Ge", 0.25, 0.75, 0.2674], ["Ge", 0.5, 0.0, 0.2674], ["Ge", 0.75, 0.25, 0.2674], ["Ge", 0.5, 0.5, 0.2674], ["Ge", 0.75, 0.75, 0.2674], ["Ge", 0.125, 0.375, 0.2228], ["Ge", 0.375, 0.125, 0.2228], ["Ge", 0.125, 0.875, 0.2228], ["Ge", 0.375, 0.625, 0.2228], ["Ge", 0.625, 0.375, 0.2228], ["Ge", 0.875, 0.125, 0.2228], ["Ge", 0.625, 0.875, 0.2228], ["Ge", 0.875, 0.625, 0.2228], ["Ge", 0.0, 0.25, 0.1783], ["Ge", 0.25, 0.0, 0.1783], ["Ge", 0.0, 0.75, 0.1783], ["Ge", 0.25, 0.5, 0.1783], ["Ge", 0.5, 0.25, 0.1783], ["Ge", 0.75, 0.0, 0.1783], ["Ge", 0.5, 0.75, 0.1783], ["Ge", 0.75, 0.5, 0.1783], ["Ge", 0.125, 0.125, 0.1337], ["Ge", 0.375, 0.375, 0.1337], ["Ge", 0.125, 0.625, 0.1337], ["Ge", 0.375, 0.875, 0.1337], ["Ge", 0.625, 0.125, 0.1337], ["Ge", 0.875, 0.375, 0.1337], ["Ge", 0.625, 0.625, 0.1337], ["Ge", 0.875, 0.875, 0.1337], ["Ge", 0.0034, 0.0031, 0.0891], ["Ge", 0.2442, 0.2501, 0.0888], ["Ge", 0.0027, 0.501, 0.0855], ["Ge", 0.2515, 0.7446, 0.0886], ["Ge", 0.5009, 0.0017, 0.0856], ["Ge", 0.7492, 0.2473, 0.0882], ["Ge", 0.4995, 0.5046, 0.0886], ["Ge", 0.753, 0.7403, 0.0869], ["Ge", 0.1181, 0.3633, 0.041], ["Ge", 0.3664, 0.1318, 0.0423], ["Ge", 0.1295, 0.8739, 0.0464], ["Ge", 0.3584, 0.6068, 0.0407], ["Ge", 0.6298, 0.3843, 0.046], ["Ge", 0.8711, 0.1165, 0.0433], ["Ge", 0.6375, 0.8731, 0.0423], ["Ge", 0.8803, 0.6243, 0.0368], ["Ge", 0.9707, 0.2576, 0.9978], ["Ge", 0.2689, 0.977, 0.9984], ["Ge", 0.9791, 0.7924, 0.9997], ["Ge", 0.2662, 0.4525, 0.9939], ["Ge", 0.4888, 0.2748, 0.0046], ["Ge", 0.8073, 0.9445, 0.0007], ["Ge", 0.5066, 0.804, 0.9852], ["Ge", 0.765, 0.4764, 0.9936], ["O", 0.3141, 0.2418, 0.493], ["Sc", 0.9405, 0.085, 0.5938], ["Sc", 0.6116, 0.4806, 0.6053], ["O", 0.7756, 0.2513, 0.7077], ["Sc", 0.6213, 0.7046, 0.533], ["O", 0.1193, 0.1116, 0.466], ["O", 0.7252, 0.2026, 0.8979], ["O", 0.4668, 0.6041, 0.8801], ["O", 0.5161, 0.0715, 0.8874], ["O", 0.1244, 0.0865, 0.8059], ["O", 0.0714, 0.9189, 0.8875], ["O", 0.9785, 0.246, 0.6632], ["O", 0.0995, 0.2707, 0.8746], ["Si", 0.1699, 0.006, 0.5802], ["Sc", 0.7254, 0.3792, 0.8976], ["O", 0.2775, 0.4116, 0.863], ["Si", 0.8633, 0.9475, 0.7531], ["O", 0.3272, 0.1534, 0.6701], ["Sc", 0.4008, 0.1454, 0.5334], ["O", 0.0761, 0.526, 0.4841], ["O", 0.7317, 0.8551, 0.4935], ["O", 0.6019, 0.2817, 0.7807], ["Sc", 0.0786, 0.7374, 0.7462], ["O", 0.6957, 0.5109, 0.9449], ["O", 0.1285, 0.1302, 0.6008], ["O", 0.0614, 0.5097, 0.5753], ["O", 0.5461, 0.3519, 0.8805], ["O", 0.6684, 0.2963, 0.5924], ["Sc", 0.1116, 0.4375, 0.8967], ["O", 0.491, 0.8068, 0.5331], ["Sc", 0.5135, 0.6486, 0.8124], ["O", 0.7762, 0.4984, 0.5627], ["O", 0.274, 0.1163, 0.8814], ["O", 0.8657, 0.5303, 0.7972], ["O", 0.7639, 0.3069, 0.8323], ["O", 0.198, 0.3401, 0.6455], ["O", 0.7278, 0.9131, 0.739], ["Sc", 0.6786, 0.0354, 0.518], ["Sc", 0.8401, 0.5654, 0.6893], ["Sc", 0.6609, 0.6644, 0.8998], ["O", 0.3984, 0.3754, 0.9722], ["Sc", 0.6688, 0.8906, 0.8061], ["O", 0.2838, 0.0113, 0.5479], ["Sc", 0.5462, 0.5052, 0.7023], ["O", 0.0867, 0.5733, 0.7779], ["O", 0.0632, 0.7645, 0.9526], ["Sc", 0.9096, 0.5963, 0.5895], ["O", 0.9714, 0.8904, 0.7271], ["O", 0.4262, 0.8736, 0.6928], ["O", 0.2131, 0.9205, 0.6188], ["O", 0.3834, 0.935, 0.8417], ["O", 0.7536, 0.9692, 0.9508], ["Sc", 0.9465, 0.2441, 0.7274], ["Sc", 0.8027, 0.3126, 0.6496], ["Sc", 0.8989, 0.8709, 0.533], ["O", 0.6566, 0.0589, 0.8093], ["O", 0.2917, 0.0146, 0.7538], ["O", 0.0037, 0.3378, 0.7915], ["O", 0.8197, 0.6962, 0.6367], ["O", 0.4552, 0.6577, 0.7019], ["O", 0.4331, 0.2497, 0.5884], ["Sc", 0.7, 0.443, 0.7998], ["Sc", 0.2429, 0.2532, 0.8373], ["O", 0.5441, 0.7824, 0.9322], ["O", 0.0685, 0.5851, 0.8679], ["O", 0.4242, 0.6753, 0.9959], ["Sc", 0.458, 0.0465, 0.68], ["Sc", 0.045, 0.3752, 0.6155], ["O", 0.9599, 0.7044, 0.5405], ["O", 0.1895, 0.9665, 0.9489], ["O", 0.5697, 0.0969, 0.5614], ["O", 0.8252, 0.0329, 0.5495], ["Sc", 0.6027, 0.785, 0.7108], ["O", 0.51, 0.0566, 0.4871], ["O", 0.0556, 0.7472, 0.6258], ["O", 0.9084, 0.2706, 0.5848], ["O", 0.0487, 0.96, 0.5593], ["O", 0.5793, 0.1912, 0.9736], ["O", 0.2177, 0.4892, 0.9436], ["O", 0.8218, 0.7032, 0.8936], ["Si", 0.6988, 0.7579, 0.6163], ["Sc", 0.4397, 0.2431, 0.7576], ["Sc", 0.0944, 0.1064, 0.9056], ["O", 0.5611, 0.5243, 0.7735], ["Si", 0.3505, 0.751, 0.6935], ["O", 0.9346, 0.438, 0.7264], ["O", 0.0443, 0.19, 0.9566], ["Sc", 0.9376, 0.8243, 0.664], ["O", 0.4716, 0.4673, 0.6391], ["Si", 0.3961, 0.0683, 0.8602], ["O", 0.8709, 0.0912, 0.7555], ["Si", 0.1445, 0.8462, 0.9221], ["O", 0.9168, 0.9802, 0.6397], ["O", 0.3596, 0.8856, 0.4599], ["O", 0.6442, 0.6587, 0.4653], ["O", 0.4197, 0.1743, 0.8254], ["O", 0.7234, 0.2107, 0.4979], ["Sc", 0.7985, 0.3365, 0.5436], ["O", 0.5983, 0.7736, 0.8494], ["O", 0.2309, 0.7372, 0.5698], ["O", 0.1049, 0.1422, 0.7239], ["O", 0.6455, 0.8402, 0.6519], ["O", 0.7446, 0.806, 0.5708], ["Sc", 0.8884, 0.5788, 0.8609], ["O", 0.5279, 0.8091, 0.7725], ["Sc", 0.688, 0.1447, 0.7513], ["O", 0.8619, 0.8973, 0.8019], ["O", 0.1109, 0.8109, 0.8046], ["O", 0.2448, 0.7693, 0.8979], ["Sc", 0.4139, 0.4463, 0.9006], ["O", 0.6899, 0.636, 0.7123], ["Si", 0.1944, 0.1151, 0.7628], ["O", 0.5257, 0.1067, 0.7313], ["Sc", 0.1535, 0.1752, 0.6634], ["O", 0.9669, 0.6771, 0.7043], ["Sc", 0.3301, 0.8364, 0.5275], ["O", 0.956, 0.9113, 0.4758], ["O", 0.2786, 0.72, 0.6514], ["Sc", 0.6425, 0.0894, 0.9311], ["O", 0.9552, 0.0977, 0.8646], ["O", 0.4026, 0.9194, 0.9777], ["Sc", 0.113, 0.6307, 0.5311], ["Sc", 0.4197, 0.7819, 0.8821], ["O", 0.7002, 0.5297, 0.8558], ["O", 0.5334, 0.5337, 0.5163], ["Sc", 0.014, 0.9606, 0.8303], ["O", 0.2563, 0.7615, 0.7326], ["O", 0.3488, 0.7133, 0.8191], ["Sc", 0.9311, 0.2636, 0.8473], ["O", 0.9139, 0.4142, 0.8869], ["O", 0.6938, 0.4526, 0.6614], ["Si", 0.9814, 0.4734, 0.7735], ["Si", 0.1914, 0.7764, 0.6168], ["Sc", 0.1787, 0.6763, 0.8342], ["O", 0.8709, 0.3753, 0.4749], ["O", 0.2602, 0.2427, 0.7724], ["Sc", 0.3735, 0.3281, 0.6519], ["O", 0.2236, 0.7302, 0.49], ["O", 0.573, 0.1405, 0.6446], ["O", 0.8646, 0.3609, 0.976], ["O", 0.6085, 0.6561, 0.5984], ["Si", 0.564, 0.1947, 0.5987], ["Sc", 0.6083, 0.2042, 0.844], ["O", 0.9121, 0.4672, 0.6389], ["O", 0.4411, 0.3589, 0.711], ["Sc", 0.3538, 0.8662, 0.78]]}, "structure_after_r2scan": {"lattice_angstrom": [[11.361, 0.0, 0.0], [0.0, 11.361, 0.0], [0.0, 0.0, 31.867]], "sites_fractional": [["Ge", 0.0224, 0.0101, 0.4414], ["Ge", 0.2253, 0.2199, 0.4478], ["Ge", 0.9773, 0.4778, 0.4478], ["Ge", 0.264, 0.7692, 0.4385], ["Ge", 0.466, 0.9914, 0.4393], ["Ge", 0.772, 0.2682, 0.4478], ["Ge", 0.539, 0.5376, 0.4615], ["Ge", 0.7369, 0.7736, 0.4441], ["Ge", 0.1186, 0.3693, 0.4043], ["Ge", 0.3625, 0.1322, 0.3974], ["Ge", 0.1267, 0.8782, 0.3956], ["Ge", 0.3866, 0.6188, 0.4069], ["Ge", 0.6258, 0.3855, 0.409], ["Ge", 0.8782, 0.127, 0.4023], ["Ge", 0.6152, 0.885, 0.3975], ["Ge", 0.8745, 0.6346, 0.4064], ["Ge", 0.0007, 0.2493, 0.3561], ["Ge", 0.2512, 0.0009, 0.3529], ["Ge", 0.9984, 0.7477, 0.3565], ["Ge", 0.2511, 0.4981, 0.3601], ["Ge", 0.5031, 0.2569, 0.3589], ["Ge", 0.7509, 0.0053, 0.3564], ["Ge", 0.4974, 0.7458, 0.3564], ["Ge", 0.7501, 0.5057, 0.3595], ["Ge", 0.125, 0.125, 0.3119], ["Ge", 0.375, 0.375, 0.3119], ["Ge", 0.125, 0.625, 0.3119], ["Ge", 0.375, 0.875, 0.3119], ["Ge", 0.625, 0.125, 0.3119], ["Ge", 0.875, 0.375, 0.3119], ["Ge", 0.625, 0.625, 0.3119], ["Ge", 0.875, 0.875, 0.3119], ["Ge", 0.0, 0.0, 0.2674], ["Ge", 0.25, 0.25, 0.2674], ["Ge", 0.0, 0.5, 0.2674], ["Ge", 0.25, 0.75, 0.2674], ["Ge", 0.5, 0.0, 0.2674], ["Ge", 0.75, 0.25, 0.2674], ["Ge", 0.5, 0.5, 0.2674], ["Ge", 0.75, 0.75, 0.2674], ["Ge", 0.125, 0.375, 0.2228], ["Ge", 0.375, 0.125, 0.2228], ["Ge", 0.125, 0.875, 0.2228], ["Ge", 0.375, 0.625, 0.2228], ["Ge", 0.625, 0.375, 0.2228], ["Ge", 0.875, 0.125, 0.2228], ["Ge", 0.625, 0.875, 0.2228], ["Ge", 0.875, 0.625, 0.2228], ["Ge", 0.0, 0.25, 0.1783], ["Ge", 0.25, 0.0, 0.1783], ["Ge", 0.0, 0.75, 0.1783], ["Ge", 0.25, 0.5, 0.1783], ["Ge", 0.5, 0.25, 0.1783], ["Ge", 0.75, 0.0, 0.1783], ["Ge", 0.5, 0.75, 0.1783], ["Ge", 0.75, 0.5, 0.1783], ["Ge", 0.125, 0.125, 0.1337], ["Ge", 0.375, 0.375, 0.1337], ["Ge", 0.125, 0.625, 0.1337], ["Ge", 0.375, 0.875, 0.1337], ["Ge", 0.625, 0.125, 0.1337], ["Ge", 0.875, 0.375, 0.1337], ["Ge", 0.625, 0.625, 0.1337], ["Ge", 0.875, 0.875, 0.1337], ["Ge", 0.9992, 0.006, 0.0909], ["Ge", 0.2441, 0.25, 0.0893], ["Ge", 0.0024, 0.5032, 0.086], ["Ge", 0.2544, 0.7431, 0.0878], ["Ge", 0.5014, 0.0024, 0.0874], ["Ge", 0.7498, 0.2474, 0.0884], ["Ge", 0.5006, 0.4997, 0.09], ["Ge", 0.7496, 0.7445, 0.0869], ["Ge", 0.1215, 0.3686, 0.0415], ["Ge", 0.3676, 0.1286, 0.0446], ["Ge", 0.1212, 0.8743, 0.0504], ["Ge", 0.3721, 0.6041, 0.0403], ["Ge", 0.6292, 0.3813, 0.0459], ["Ge", 0.8738, 0.121, 0.0432], ["Ge", 0.6369, 0.8822, 0.0428], ["Ge", 0.8789, 0.6277, 0.0379], ["Ge", 0.9737, 0.2648, 0.9988], ["Ge", 0.2604, 0.9742, 0.0049], ["Ge", 0.9764, 0.7976, 0.0019], ["Ge", 0.275, 0.454, 0.994], ["Ge", 0.49, 0.2657, 0.006], ["Ge", 0.8088, 0.9499, 0.0018], ["Ge", 0.5065, 0.7997, 0.9888], ["Ge", 0.7632, 0.4806, 0.9955], ["O", 0.3121, 0.2453, 0.4924], ["Sc", 0.9396, 0.0891, 0.5926], ["Sc", 0.6089, 0.4816, 0.6027], ["O", 0.7765, 0.2557, 0.7069], ["Sc", 0.6198, 0.7091, 0.5323], ["O", 0.1191, 0.1145, 0.4659], ["O", 0.7229, 0.2123, 0.9008], ["O", 0.4707, 0.6125, 0.8811], ["O", 0.5185, 0.0755, 0.8879], ["O", 0.1279, 0.0906, 0.8063], ["O", 0.0852, 0.9289, 0.8892], ["O", 0.9807, 0.2515, 0.6632], ["O", 0.1039, 0.2781, 0.8738], ["Si", 0.1708, 0.0146, 0.5795], ["Sc", 0.7291, 0.3881, 0.8983], ["O", 0.2794, 0.4216, 0.861], ["Si", 0.8653, 0.956, 0.7542], ["O", 0.3267, 0.1587, 0.6716], ["Sc", 0.402, 0.1496, 0.5317], ["O", 0.0697, 0.5287, 0.486], ["O", 0.7343, 0.8557, 0.4925], ["O", 0.6064, 0.2894, 0.7816], ["Sc", 0.0754, 0.7487, 0.7436], ["O", 0.6985, 0.5161, 0.9463], ["O", 0.1271, 0.1391, 0.5995], ["O", 0.0629, 0.5139, 0.576], ["O", 0.5477, 0.3619, 0.8808], ["O", 0.6673, 0.2969, 0.5917], ["Sc", 0.1165, 0.4437, 0.8963], ["O", 0.4892, 0.8105, 0.5323], ["Sc", 0.5161, 0.6567, 0.8141], ["O", 0.7739, 0.495, 0.5615], ["O", 0.2784, 0.1244, 0.8821], ["O", 0.8698, 0.5371, 0.798], ["O", 0.7662, 0.315, 0.8348], ["O", 0.1998, 0.3422, 0.6455], ["O", 0.7303, 0.9195, 0.7401], ["Sc", 0.6774, 0.0335, 0.5178], ["Sc", 0.8387, 0.5696, 0.6876], ["Sc", 0.6636, 0.6733, 0.9011], ["O", 0.4012, 0.3669, 0.974], ["Sc", 0.6715, 0.8981, 0.8074], ["O", 0.2836, 0.0174, 0.547], ["Sc", 0.5473, 0.5087, 0.6996], ["O", 0.089, 0.5749, 0.7745], ["O", 0.063, 0.7785, 0.9552], ["Sc", 0.9051, 0.5916, 0.5878], ["O", 0.9725, 0.9009, 0.7271], ["O", 0.4313, 0.8787, 0.6963], ["O", 0.2181, 0.9354, 0.6194], ["O", 0.3848, 0.9423, 0.8414], ["O", 0.7654, 0.9747, 0.9507], ["Sc", 0.9471, 0.2493, 0.7265], ["Sc", 0.8037, 0.3174, 0.6485], ["Sc", 0.9003, 0.8738, 0.5327], ["O", 0.6592, 0.0669, 0.8102], ["O", 0.2942, 0.0203, 0.7539], ["O", 0.0033, 0.3435, 0.7905], ["O", 0.8223, 0.6992, 0.6341], ["O", 0.4565, 0.6619, 0.7028], ["O", 0.4328, 0.2533, 0.5872], ["Sc", 0.7026, 0.4509, 0.8008], ["Sc", 0.2472, 0.2595, 0.837], ["O", 0.5396, 0.7955, 0.9349], ["O", 0.076, 0.592, 0.8666], ["O", 0.4801, 0.6506, 0.0024], ["Sc", 0.4567, 0.0519, 0.6815], ["Sc", 0.0478, 0.3763, 0.6147], ["O", 0.96, 0.7084, 0.543], ["O", 0.19, 0.9807, 0.9539], ["O", 0.5698, 0.0974, 0.5616], ["O", 0.8261, 0.037, 0.548], ["Sc", 0.6055, 0.7875, 0.7119], ["O", 0.5088, 0.0572, 0.4871], ["O", 0.0626, 0.765, 0.6317], ["O", 0.907, 0.2738, 0.5849], ["O", 0.0497, 0.9633, 0.5603], ["O", 0.5714, 0.1682, 0.9766], ["O", 0.2327, 0.4881, 0.9424], ["O", 0.8263, 0.7071, 0.8967], ["Si", 0.6994, 0.7617, 0.6154], ["Sc", 0.4434, 0.2521, 0.758], ["Sc", 0.0993, 0.1154, 0.9064], ["O", 0.5635, 0.5315, 0.7762], ["Si", 0.3538, 0.7571, 0.6945], ["O", 0.9301, 0.4437, 0.7257], ["O", 0.0466, 0.2067, 0.9558], ["Sc", 0.9309, 0.8334, 0.6639], ["O", 0.4723, 0.4708, 0.6386], ["Si", 0.399, 0.0747, 0.8604], ["O", 0.872, 0.0995, 0.7567], ["Si", 0.1516, 0.859, 0.9266], ["O", 0.911, 0.9887, 0.6393], ["O", 0.3574, 0.8887, 0.4597], ["O", 0.6461, 0.6582, 0.466], ["O", 0.4235, 0.1813, 0.826], ["O", 0.7224, 0.2099, 0.4968], ["Sc", 0.7972, 0.3329, 0.5423], ["O", 0.6034, 0.7823, 0.8512], ["O", 0.2267, 0.7492, 0.5707], ["O", 0.1065, 0.1482, 0.7243], ["O", 0.6506, 0.8406, 0.653], ["O", 0.739, 0.8154, 0.5702], ["Sc", 0.893, 0.5869, 0.862], ["O", 0.5319, 0.8136, 0.7741], ["Sc", 0.6899, 0.1522, 0.7515], ["O", 0.8655, 0.9057, 0.8029], ["O", 0.1062, 0.8077, 0.8039], ["O", 0.2612, 0.7857, 0.9086], ["Sc", 0.4144, 0.4553, 0.9003], ["O", 0.6893, 0.6364, 0.7122], ["Si", 0.1966, 0.1205, 0.7629], ["O", 0.5274, 0.1156, 0.7319], ["Sc", 0.1538, 0.1774, 0.6632], ["O", 0.9563, 0.6868, 0.7055], ["Sc", 0.328, 0.8414, 0.5266], ["O", 0.963, 0.9116, 0.4766], ["O", 0.2879, 0.7335, 0.6507], ["Sc", 0.6474, 0.0884, 0.9311], ["O", 0.9602, 0.104, 0.8655], ["O", 0.3645, 0.8625, 0.994], ["Sc", 0.1136, 0.6345, 0.5322], ["Sc", 0.4189, 0.7892, 0.8833], ["O", 0.7051, 0.5394, 0.8571], ["O", 0.5314, 0.535, 0.5163], ["Sc", 0.0206, 0.9637, 0.8319], ["O", 0.2579, 0.766, 0.733], ["O", 0.3484, 0.7201, 0.8202], ["Sc", 0.9355, 0.2699, 0.847], ["O", 0.92, 0.4222, 0.8874], ["O", 0.6939, 0.4571, 0.659], ["Si", 0.9799, 0.478, 0.7721], ["Si", 0.1951, 0.7911, 0.6182], ["Sc", 0.1782, 0.661, 0.8244], ["O", 0.8701, 0.3759, 0.4743], ["O", 0.2628, 0.2479, 0.7727], ["Sc", 0.3747, 0.3295, 0.6516], ["O", 0.2241, 0.7314, 0.4903], ["O", 0.5671, 0.147, 0.6447], ["O", 0.8649, 0.3671, 0.9788], ["O", 0.6111, 0.6582, 0.5978], ["Si", 0.5624, 0.1964, 0.5981], ["Sc", 0.6106, 0.2124, 0.8452], ["O", 0.9138, 0.4695, 0.6384], ["O", 0.4436, 0.3646, 0.7107], ["Sc", 0.358, 0.8721, 0.7802]]}, "definitions": "The barrier for holes is the channel's valence edge less the insulator's, and that for electrons is the insulator's conduction edge less the channel's. By our own rule, the glass's valence edge passes over one filled level for every 20 anions, which in oxides usually puts it 0.2 to 0.7 eV under the highest, and with nitrogen can put it further. Its conduction edge passes over up to as many empty levels that are spread over fewer than ten atoms.", "run_times": ["r²SCAN and HSE06 on the channel's crystal in our DFT code (8 atoms): 44 s on 16 vCPUs (Intel Xeon).", "melt, quench and vibrations of the glass with PET-MAD, 6 runs (104 atoms): 2,207 to 3,698 s each on 4 vCPUs (AMD EPYC).", "r²SCAN relaxation of the glass in our DFT code, 6 runs (104 atoms): 106 to 353 s each on 16 vCPUs (AMD EPYC, Intel Xeon).", "levels of the glass in our DFT code, once with HSE06 and twice with dielectric-dependent PBE0, 6 runs (104 atoms): 241 to 476 s each on 16 vCPUs (AMD EPYC, Intel Xeon).", "melt and quench of the insulator on the channel with PET-MAD, 10 runs (234 atoms): 721 to 1,499 s each on 16 vCPUs (AMD EPYC, Intel Xeon).", "r²SCAN relaxation of the stack in our DFT code, 10 runs (234 atoms): 256 to 533 s each on 16 vCPUs (AMD EPYC, Intel Xeon)."]}